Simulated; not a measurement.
{"formula": "Ag4ZnGa", "space_group": "Pnma", "property": "Bader charges", "method": {"name": "r²SCAN, with Bader's analysis of the density", "program": "our DFT code", "known_error": "In our tests on over 100 crystals, our DFT code's and VASP's mean charges of an element differed by 0.01 e in the median, and by about 0.3 e at most, in perchlorates, where our DFT code's match a calculation with all the electrons."}, "notes": ["A Bader charge is not an oxidation state: in a salt it's usually smaller, and in an alloy it also counts how the atoms share the space.", "Our own script averages the atoms' charges, and gives any maximum of the density on a bond between two like atoms of a non-metal or metalloid to those atoms.", "Electrons between the atoms, as in an electride, count as an atom's unless the density has a maximum there."], "structure": {"cell": {"a": 7.651, "b": 2.906, "c": 17.724}, "sites": [["Ag", "4c", 0.057, 0.25, 0.0661], ["Ag", "4c", 0.0643, 0.25, 0.7999], ["Ag", "4c", 0.1046, 0.25, 0.5587], ["Ag", "4c", 0.1057, 0.25, 0.3265], ["Zn", "4c", 0.2482, 0.25, 0.9397], ["Ga", "4c", 0.257, 0.25, 0.1873]], "relaxed_in": "r²SCAN", "starting_structure": "a calculated one from the Alexandria database"}, "values": {"mean_charges_e": {"Ag": -0.12, "Zn": 0.27, "Ga": 0.22}, "mean_basin_volumes_Å3": {"Ag": 17.4, "Zn": 13.5, "Ga": 15.2}}, "ground_state": {"method": "r²SCAN", "program": "our DFT code", "energy_above_hull_meV_per_atom": 0, "magnetic_order": "none"}, "run_times": {"this_property": ["Our DFT code, r²SCAN single point with Bader charges (24 atoms, 240 k-points): 50 s on 16 vCPUs (Intel Xeon)."]}}